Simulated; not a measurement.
{"formula": "Ag2BeSnS4", "space_group": "I-4", "property": "refractive index and optical absorption", "method": {"name": "r²SCAN by independent particles, moved to HSE06's gap, without excitons, local fields, phonons or spin–orbit coupling", "program": "dft", "known_error": "In our tests on 54 crystals with direct gaps over 1.2 eV, it missed the refractive index measured below the gap by 3% on average, while Abbe numbers were about a quarter too high, and absorption near the edge was often only half the measured."}, "notes": ["The onsets share the error of HSE06's gap. In our tests on 80 compounds of Cu or Ag, HSE06 missed the measured gap by 0.35 eV on average, and was usually too narrow.", "The remaining notes are on the crystal's structure and ground state.", "r²SCAN puts Cu's and Ag's filled d levels too high, so such a compound's gap is typically 0.6 to 1.1 eV too narrow, and can close."], "caution": "Some of these results are doubtful; see the notes after them.", "structure": {"cell": {"a": 5.734, "c": 10.321}, "sites": [["Ag", "2a", 0, 0, 0], ["Ag", "2c", 0, 0.5, 0.25], ["Be", "2b", 0, 0, 0.5], ["Sn", "2d", 0, 0.5, 0.75], ["S", "8g", 0.2079, 0.2273, 0.6133]], "relaxed_in": "r²SCAN", "starting_structure": "a calculated one from the Alexandria database"}, "values": {"refractive_index_at_long_wavelengths": 2.51, "electronic_permittivity": 6.3, "refractive_index_at_589_nm": 2.8, "refractive_index_at_589_nm_by_polarisation": {"across c": 2.78, "along c": 2.84}, "birefringence_at_long_wavelengths": 0.034, "birefringence_at_589_nm": 0.064, "abbe_number": null, "onset_of_direct_absorption_at_1_per_μm_eV": 2.18, "onset_above_band_gap_eV": 0.1, "onset_of_direct_absorption_at_10_per_μm_eV": 2.96, "direct_absorption_at_589_nm_per_μm": 0.49, "efficiency_of_an_ideal_solar_cell_0.5_μm_thick_by_direct_absorption_percent": 18.2}, "ground_state": {"method": "r²SCAN", "program": "dft", "energy_above_hull_meV_per_atom": 2, "magnetic_order": "none"}, "notes_on_the_results": {"notes": ["Every transition is moved up by 0.66 eV, which makes the least direct gap 2.08 eV, as in HSE06. That is also its band gap.", "The transition across r²SCAN's least direct gap, at Γ, is allowed: its Kane energy 2|p|²/m is 1.7 eV, as a mean over polarisations (0.00 across c and 5.2 along c).", "Some polarisation reaches 1 per μm at 2.09 eV, and at 2.31 eV all of them do, a spread of 0.22 eV. By axis, it is first reached at 2.31 eV across c and 2.09 eV along c.", "Up to 9 eV, the mean ε₂, smoothed, has 5 peaks, of which the lowest in energy and the most prominent are 6.0 at 3.2 eV, 7.8 at 5.6 eV, 8.3 at 6.2 eV and 8.1 at 8.3 eV.", "Light of 589 nm lies above the direct gap, so the index there is the real part of a complex one, which we haven't tested and which can change fast with the wavelength. The mean index rises by 0.2302 from 656 to 486 nm, for an Abbe number of 7.8, which doesn't count, since the crystal absorbs at or near those wavelengths.", "Sunlight (AM1.5G) offers 12.9 mA/cm² above the band gap of 2.08 eV, of which a film 500 nm thick on a mirror, with no reflection at its front, absorbs 11.1. With only the radiative loss of a perfect absorber with that gap, a film's efficiency would be 18.2%."]}, "run_times": {"this_property": ["HSE06 single point with band energies (8 atoms, 5×5×5 k-mesh, bands at 3 k-points): 41 s on 16 vCPUs (AMD EPYC).", "r²SCAN single point with independent-particle optics, 2 runs (8 atoms, 5×5×5 k-mesh): 9 s (1 k-point for the optics, 12 empty bands) and 2.5 min (33 empty bands) on 4 vCPUs.", "Together these used 21 vCPU-minutes."]}}